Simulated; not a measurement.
{"formula": "Ca2NpMoO6", "space_group": "P2_1/c", "property": "Bader charges", "method": {"name": "r²SCAN+U (U = 1 eV on Np and 2.7 eV on Mo), with Bader's analysis of the density", "program": "our DFT code", "known_error": "In our tests on over 100 crystals, our DFT code's and VASP's mean charges of an element differed by 0.01 e in the median, and by about 0.3 e at most, in perchlorates, where our DFT code's match a calculation with all the electrons."}, "notes": ["A Bader charge is not an oxidation state: in a salt it's usually smaller, and in an alloy it also counts how the atoms share the space.", "Our own script averages the atoms' charges, and gives any maximum of the density on a bond between two like atoms of a non-metal or metalloid to those atoms.", "The values leave out spin–orbit coupling.", "The remaining notes are on the crystal's structure and ground state.", "The ground state's moments on neptunium are the spins alone, without the orbital moments that spin–orbit coupling brings. The real moments on neptunium, and their order, may be quite different, or they may vanish.", "The gap in r²SCAN+U may be too narrow, but a U on Mo or W can also open a gap in a crystal that is really a metal.", "r²SCAN+U can choose the wrong magnetic order, or give one to a crystal that really has none."], "structure": {"cell": {"a": 5.607, "b": 5.847, "c": 9.805, "beta": 124.42}, "sites": [["Ca", "4e", 0.2659, 0.0558, 0.7503], ["Np", "2a", 0, 0, 0], ["Mo", "2d", 0.5, 0, 0.5], ["O", "4e", 0.136, 0.0519, 0.2529], ["O", "4e", 0.2558, 0.6967, 0.0612], ["O", "4e", 0.3685, 0.1991, 0.0609]], "relaxed_in": "r²SCAN+U (U = 1 eV on Np and 2.7 eV on Mo)", "starting_structure": "a calculated one from the Alexandria database"}, "values": {"mean_charges_e": {"Ca": 1.6, "Np": 2.61, "Mo": 2.01, "O": -1.3}, "mean_basin_volumes_Å3": {"Ca": 11.8, "Np": 14.9, "Mo": 12.3, "O": 13.6}}, "ground_state": {"method": "r²SCAN+U", "program": "our DFT code", "energy_above_hull_meV_per_atom": 58, "magnetic_order": "ferromagnetic"}, "run_times": {"this_property": ["Our DFT code, r²SCAN+U single point with Bader charges (20 atoms, 160 k-points, spin-polarised): 89 s on 16 vCPUs (Intel Xeon)."]}}